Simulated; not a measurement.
{"formula": "Ag5BiS5", "space_group": "C2/m", "property": "orbital make-up of the electronic states", "method": {"name": "r²SCAN, with Löwdin's projections of the states", "program": "our DFT code", "known_error": "In our tests on 61 crystals, our DFT code and VASP agreed within 0.05 eV on a centre and 1 point on a share nine times in ten, but another choice of orbitals often changes a share by 10 to 60% of itself, and typically moves a centre by 0.1 eV, or by 0.3 for an early metal's d and 0.7 for a metal's p."}, "notes": ["Our DFT code projects the states on free atoms' orbitals, made orthogonal by Löwdin's method, and our own script averages over energy, so counts and shares are approximate.", "A shell's centre is the mean energy of the middle 80% of its filled states, over all its element's atoms, and its marks are the means around their 10% and 90% points. Its count includes its share of the bonds, so a formally empty shell has one too.", "Energies are from the Fermi level, and states are counted down to −12 eV, or −17 for Bi 6s, Bi 6p and S 3p. A shell may have gaps between its marks, so its centre is a mean and needn't be a level. Weight in a distant band can pull a mark far out, and the centre too.", "Densities of states are of both spins, and are converged to about 5%, except beside narrow peaks and in dips. Those at the Fermi level are averaged over about 0.1 eV, so beside a steep edge they take in its tail.", "The rest of the states lies in shells that aren't named, such as most elements' outer s, or in no orbital, as between the atoms. Most metals' empty p shells aren't projected on, so their neighbours' counts and shares take in part of that weight.", "These states are calculated without spin–orbit coupling, which would split Bi 6p."], "values": {"filled_shells": {"Ag 4d": {"electrons_per_atom": 9.8, "centre_eV": -3.81, "lower_mark_eV": -5.1, "upper_mark_eV": -2.3}, "Bi 6s": {"electrons_per_atom": 1.9, "centre_eV": -10.57, "lower_mark_eV": -14.6, "upper_mark_eV": -2.8}, "Bi 6p": {"electrons_per_atom": 2.2, "centre_eV": null, "lower_mark_eV": null, "upper_mark_eV": -1.6}, "S 3p": {"electrons_per_atom": 4.8, "centre_eV": -3.24, "lower_mark_eV": -5.6, "upper_mark_eV": -0.8}}, "states_at_the_fermi_level_per_eV_per_atom": 0.37, "mean_states_per_eV_per_atom_in_ranges_from_the_fermi_level": {"−1.5 to 0 eV": 0.51, "−0.3 to 0 eV": 0.42, "0 to 0.3 eV": 0.31, "0 to 1.5 eV": 0.13}, "shares_at_the_fermi_level_percent": {"S 3p": 65, "Ag 4d": 25, "Bi 6s": 2, "Bi 6p": 2, "the rest": 6}, "states_at_the_fermi_level_per_eV_per_atom_of_its_element": {"Ag 4d": 0.2, "Bi 6s": 0.084, "Bi 6p": 0.07, "S 3p": 0.54}}, "structure": {"cell": {"a": 11.975, "b": 5.294, "c": 7.613, "beta": 108.48}, "sites": [["Ag", "2a", 0, 0, 0], ["Ag", "4i", 0.3378, 0, 0.6816], ["Ag", "4i", 0.3445, 0, 0.1602], ["Bi", "2c", 0, 0, 0.5], ["S", "2d", 0, 0.5, 0.5], ["S", "4i", 0.1556, 0, 0.3021], ["S", "4i", 0.1749, 0, 0.8414]], "relaxed_in": "r²SCAN", "starting_structure": "a calculated one from the Alexandria database"}, "ground_state": {"method": "r²SCAN", "program": "our DFT code", "energy_above_hull_meV_per_atom": 83, "magnetic_order": "none"}, "notes_on_the_results": {"notes": ["Part of Bi 6p lies far down, among the s bands, which pull its lower mark down to −13.3 eV, and can pull its centre too, which comes out at −5.68 eV, so neither is given as a value.", "Within 1.5 eV of the Fermi level the density of states, per eV and atom and averaged over about 0.1 eV, is highest (0.71) at the lower end of that range. Unaveraged, it is under 0.002, as in a gap or a very light band, from about +0.78 to +1.03 eV."]}, "run_times": {"this_property": ["Our DFT code, r²SCAN single point with density of states (11 atoms, 320 k-points, 1,764-point k-mesh for the density of states): 51 s on 16 vCPUs (AMD EPYC)."]}}